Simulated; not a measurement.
{"formula": "TiIrZnAl", "space_group": "F-43m", "property": "lattice thermal conductivity", "of": {"temperature_K": 600}, "method": {"name": "the phonons' Boltzmann equation with three-phonon, four-phonon and isotope scattering, and wave-like tunnelling between branches, on forces from r²SCAN", "program": "The DFT code, phono3py 4.13 and FourPhonon 1.3, with our own scripts for the force constants", "known_error": "In our test of r²SCAN near 300 K on 44 crystals that are bonded in three dimensions, it lay typically 13% above single crystals' measured values and 50% above polycrystals', and one in ten was off by a factor of 2."}, "notes": ["The crystal is taken as perfectly ordered, and any mixing of its elements on one kind of site, as in a solid solution, would usually lower the conductivity, and greatly if their masses differ widely.", "The conductivity is a mean over directions, for the perfect lattice as it is at 0 K, whether or not that survives to this temperature.", "The force constants were fitted to the forces in 84 randomly displaced supercells, with Born charges found by perturbation theory with r²SCAN.", "The strongest bonds set the cubic forces' share, which says little of a loosely held atom.", "The carriers' medians are weighted by the heat that each mode carries, and that of the free path needn't be the product of the other two. These medians follow whichever modes still carry the heat, so more scattering can raise them.", "Branches are counted from the lowest at each wavevector.", "The phonons' mesh has 3,375 wavevectors, and a listed mode's share of the heat is that of all its equivalent wavevectors together. The modes nearest Γ also stand for the longer waves that the mesh misses, so their shares, and those of the lowest frequencies, depend on the mesh. The four-phonon rates are sampled at random, so the lifetime and share of a mode that is scattered mostly that way can be far off.", "Tunnelling between branches is in the conductivity, and is left out of the shares of the heat and of the medians.", "Wavevectors q are in the reciprocal axes of the conventional cell.", "The values leave out spin–orbit coupling.", "The remaining notes are on the crystal's structure and ground state.", "In an intermetallic compound, boride, carbide or silicide of a transition metal, the gap in r²SCAN can be too wide as well as too narrow."], "values": {"conductivity_W_per_m_K": 3.6, "isotopically_pure_conductivity_W_per_m_K": 3.6, "conductivity_in_100_nm_grains_W_per_m_K": 3.1, "frequency_below_which_heat_is_carried_in_100_nm_grains_cm-1": {"50%": 76, "90%": 278}, "percent_of_heat_by_the_lowest_three_branches_in_100_nm_grains": 76, "lattice_thermal_diffusivity_mm2_per_s": 1.3, "isochoric_heat_capacity_MJ_per_m3_K": 2.83, "heat_carriers": {"median_free_path_nm": 8.6, "median_speed_km_per_s": 2.6, "median_lifetime_ps": 3.4, "percent_of_heat_capacity_that_carries_half_the_heat": 2.3}, "frequency_below_which_heat_is_carried_cm-1": {"50%": 71, "90%": 268}, "percent_of_heat_by_frequency_cm-1": {"0 to 50": 26, "50 to 100": 47, "100 to 150": 15, "150 to 200": 1, "200 to 250": 0, "250 to 300": 6, "300 to 350": 5}, "percent_of_heat_by_branch": {"1": 29, "2": 19, "3": 31, "4": 5, "5": 3, "6": 2, "7 to 12": 11}, "modes_that_carry_the_most_heat": [{"branch": 3, "at": "q = (1/15, 1/15, 1/15)", "equivalent_wavevectors": 8, "frequency_cm-1": 37, "speed_km_per_s": 5.7, "lifetime_ps": 14, "percent_of_heat": 4.5}, {"branch": 3, "at": "q = (1/5, 1/15, 1/15)", "equivalent_wavevectors": 24, "frequency_cm-1": 62, "speed_km_per_s": 4.9, "lifetime_ps": 7.9, "percent_of_heat": 3.9}, {"branch": 3, "at": "q = (2/15, 0, 0)", "equivalent_wavevectors": 6, "frequency_cm-1": 33, "speed_km_per_s": 4.4, "lifetime_ps": 25, "percent_of_heat": 3.2}, {"branch": 3, "at": "q = (2/15, 2/15, 0)", "equivalent_wavevectors": 12, "frequency_cm-1": 56, "speed_km_per_s": 5.0, "lifetime_ps": 9.3, "percent_of_heat": 2.6}, {"branch": 1, "at": "q = (1/5, 1/15, 1/15)", "equivalent_wavevectors": 24, "frequency_cm-1": 29, "speed_km_per_s": 3.5, "lifetime_ps": 9.1, "percent_of_heat": 2.2}, {"branch": 3, "at": "q = (4/15, 2/15, 0)", "equivalent_wavevectors": 24, "frequency_cm-1": 80, "speed_km_per_s": 4.1, "lifetime_ps": 7.2, "percent_of_heat": 2.2}, {"branch": 3, "at": "q = (1/5, 1/5, 1/15)", "equivalent_wavevectors": 24, "frequency_cm-1": 83, "speed_km_per_s": 4.2, "lifetime_ps": 5.9, "percent_of_heat": 1.9}, {"branch": 1, "at": "q = (4/15, 2/15, 0)", "equivalent_wavevectors": 24, "frequency_cm-1": 33, "speed_km_per_s": 4.2, "lifetime_ps": 5.8, "percent_of_heat": 1.8}], "heat_capacity_weighted_anharmonic_linewidth_percent_of_frequency": 3.5, "cubic_forces_at_classical_thermal_displacements_percent_of_harmonic": 20, "four_phonon_percent_of_heat_carrying_phonons_scattering": 30, "tunnelling_percent_of_conductivity": 9}, "structure": {"cell": {"a": 6.117}, "sites": [["Ti", "4a", 0, 0, 0], ["Ir", "4c", 0.25, 0.25, 0.25], ["Zn", "4d", 0.75, 0.75, 0.75], ["Al", "4b", 0.5, 0.5, 0.5]], "relaxed_in": "r²SCAN", "starting_structure": "a calculated one from the Alexandria database"}, "ground_state": {"method": "r²SCAN", "program": "dft", "energy_above_hull_meV_per_atom": 0, "magnetic_order": "none"}, "notes_on_the_results": {"notes": ["The conductivity would be 64% higher without four-phonon scattering, and 1% lower in the relaxation-time approximation. The rise without four-phonon scattering is more than those collisions' share suggests, partly since it rests on modes with little other scattering, which are sampled coarsely.", "Our own correction for the longest sound waves, which phono3py's mesh samples poorly, gives 6% of the conductivity.", "The grains' walls are taken to scatter every phonon. The conductivity in grains includes 0.31 W/(m K) of tunnelling, which was calculated again with the walls' scattering added to the modes' widths.", "Tunnelling isn't calculated again for the mean values without four-phonon scattering and with one isotope of each element, but is held at 0.33 W/(m K).", "By the fitted force constants, the lowest optical mode at Γ is 122 cm⁻¹, with 60% of its kinetic energy on Zn and 35% on Ir; and the lowest mode of the waves that double the cell, at X, is 67 cm⁻¹, moving the atoms mostly across the wavevector, with 51% of its kinetic energy on Zn and 37% on Ir. A mode can be low because its atoms are heavy, so these shares needn't show which atom is held most loosely.", "A separate calculation of its harmonic spectrum, by frozen waves, found no imaginary mode at its own wavevectors."]}, "run_times": {"this_property": ["Drawing of randomly displaced supercells: 1 s on 4 vCPUs (AMD EPYC).", "r²SCAN single point, 80 runs: from 9 s (32 atoms, 36 k-points) to 42 s (32 atoms, 96 k-points) on 16 vCPUs, summing to 23 min.", "r²SCAN single point, 8 runs (16 atoms): from 20 s to 28 s (both of those: 72 k-points) on 4 vCPUs (AMD EPYC), summing to 3.2 min.", "r²SCAN DFPT permittivity and Born charges with their ground state (4 atoms, 7×7×7 k-mesh, further k-points of its own for the field's response): 17 s on 4 vCPUs (AMD EPYC).", "phono3py and FourPhonon, phonon Boltzmann transport with three-phonon scattering and randomly sampled four-phonon processes, after a fit of force constants to given forces (4 atoms, 3,375 three-phonon q-points): 97 s on 16 vCPUs (Intel Xeon).", "Together these used 6.9 vCPU-hours."]}}